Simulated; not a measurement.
{"formula": "NaTmMo2O8", "space_group": "I-4", "property": "refractive index and optical absorption", "method": {"name": "r²SCAN by independent particles, moved to HSE06's gap, without excitons, local fields, phonons or spin–orbit coupling", "program": "our DFT code", "known_error": "We have no test with 4f electrons held in the core, and in our tests on 54 other crystals with direct gaps over 1.2 eV, it missed the refractive index measured below the gap by 3% on average."}, "notes": ["The 4f electrons of Tm are held in the core, so every transition from or to them is missing, and the real crystal can absorb light below these onsets.", "The onsets share the error of HSE06's gap. In our tests on 35 oxides of early transition metals to which it gave over 4 eV, HSE06's gap was always wider than the measured one, mostly an edge of absorption, by 1.0 eV on average.", "The remaining notes are on the crystal's structure and ground state.", "Tm is calculated as trivalent, with its 4f electrons held in the core, so their moment and levels are left out. Its PAW file is pslibrary's, regenerated with an added f projector that was set by agreement with VASP.", "Tm's empty 4f level may really lie below the conduction band, and narrow the gap.", "The gap in r²SCAN is usually too narrow, unless a real 4f level lies inside it."], "values": {"refractive_index_at_long_wavelengths": 2.11, "electronic_permittivity": 4.46, "refractive_index_at_589_nm": 2.17, "refractive_index_at_589_nm_by_polarisation": {"across c": 2.2, "along c": 2.11}, "birefringence_at_long_wavelengths": 0.077, "birefringence_at_589_nm": 0.084, "abbe_number": 27, "onset_of_direct_absorption_at_1_per_μm_eV": 4.65, "onset_above_band_gap_eV": 0.1, "onset_of_direct_absorption_at_10_per_μm_eV": 5.09, "direct_absorption_at_589_nm_per_μm": 0, "efficiency_of_an_ideal_solar_cell_0.5_μm_thick_by_direct_absorption_percent": 0.0}, "structure": {"cell": {"a": 5.135, "c": 11.146}, "sites": [["Na", "2a", 0, 0, 0], ["Tm", "2c", 0, 0.5, 0.25], ["Mo", "2b", 0, 0, 0.5], ["Mo", "2d", 0, 0.5, 0.75], ["O", "8g", 0.1475, 0.2452, 0.41], ["O", "8g", 0.166, 0.7468, 0.8315]], "relaxed_in": "r²SCAN", "starting_structure": "a calculated one from the Open Quantum Materials Database"}, "ground_state": {"method": "r²SCAN", "program": "our DFT code", "energy_above_hull_meV_per_atom": 0, "magnetic_order_without_4f_moments": "none"}, "notes_on_the_results": {"notes": ["Every transition is moved up by 1.06 eV, which makes the least direct gap 4.55 eV, as in HSE06. That is also its band gap.", "The transition across r²SCAN's least direct gap, at Γ, is weak: its Kane energy 2|p|²/m is 0.08 eV, as a mean over polarisations (0.12 across c and 0.00 along c). That is summed over the 2 transitions within about 0.03 eV of the lowest. The first transition at that point whose mean Kane energy is 1 eV or more lies 0.91 eV higher.", "The polarisations' onsets lie close together: their spread, from where one reaches 1 per μm to where all do, is 0.08 eV.", "Up to 12 eV, the mean ε₂, smoothed by 0.1 eV, has peaks of 6.6 at 5.9 eV and 7.0 at 9.0 eV."]}, "run_times": {"this_property": ["Our DFT code, HSE06 single point with band energies (12 atoms, 32 k-points, bands at 5 k-points): 44 s on 16 vCPUs (Intel Xeon).", "Our DFT code, r²SCAN single point with independent-particle optics (12 atoms, 128 k-points, 97 bands, k·p interpolation between the k-points): 63 s on 4 vCPUs (Intel Xeon).", "Our DFT code, r²SCAN single point with independent-particle optics (12 atoms, 128 k-points, 1 k-point for the optics, 34 empty bands): 30 s on 4 vCPUs (Intel Xeon).", "Together these used 18 vCPU-minutes."]}}